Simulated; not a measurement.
{"formula": "BaAu2GeSe2S2", "space_group": "C2", "property": "relaxed structure and formation energy", "method": {"name": "r²SCAN+rVV10", "program": "our DFT code", "known_error": "On compounds with a large volume per atom in our tests, it missed measured formation enthalpies by 0.06 eV per atom and volumes by 1.7% on average. Its competing phases and elements may have used one too. Put on one zero, their energies agreed within 0.13 meV per atom in nine of ten, but about one magnetic run in fifty ended in another state."}, "notes": ["A learned potential took the relaxation's first steps, and DFT finished it. No distortion of lower symmetry was looked for, except any that an order of spins or orbitals brings, so the crystal may be unstable against one.", "The values with spin–orbit coupling rest on a further run, with no atom moved. All the others leave it out. In our tests on six compounds, our DFT code and VASP differed by 0.01 eV per atom on average in the coupling's effect on the formation energy.", "The hull is built from a list of measured and predicted phases of these elements, in the same method. Most of those were relaxed by a learned potential and then loosely by DFT, which in a few left the potential's cell as it was.", "In our tests the cohesive energies of 22 transition metals missed by 0.4 eV per atom on average, and a compound carries its elements' errors in proportion.", "Our list of phases has no other structure of this formula, so none was compared."], "caution": "Some of these results are doubtful; see the notes after them.", "values": {"formation_energy_eV_per_atom": -0.813, "energy_above_hull_meV_per_atom": 29, "cohesive_energy_eV_per_atom": 4.0, "band_gap_eV": 0.93, "gap_is_direct": true, "least_direct_gap_eV": 0.93, "density_g_per_cm3": 6.58, "volume_Å3_per_atom": 26.05, "magnetic_order": "none", "formation_energy_with_spin_orbit_eV_per_atom": -0.802, "band_gap_with_spin_orbit_eV": 0.89, "least_direct_gap_with_spin_orbit_eV": 0.91, "dimensions_of_bonding": 3, "is_polar": true, "nearest_neighbours_Å": {"Ge–S": 2.25, "Au–S": 2.32, "Ge–Se": 2.37, "Ba–S": 3.3}, "neighbours": {"Ba": "4 S (2 at 3.30 and 2 at 3.46 Å) and 4 Se (2 at 3.35 and 2 at 3.52 Å)", "Au": "2 S at 2.32 and 3.12 Å, 2 Se at 2.45 and 3.18 Å and 1 Au at 2.91 Å [AuS₂Se₂, with angles of 78 to 174°; 1 more Se at 3.67 Å]", "Ge": "2 S at 2.25 Å and 2 Se at 2.37 Å [GeS₂Se₂ tetrahedron]", "Se": "1 Ge at 2.37 Å, 2 Au at 2.45 and 3.18 Å and 2 Ba at 3.35 and 3.52 Å", "S": "1 Ge at 2.25 Å, 2 Au at 2.32 and 3.12 Å and 2 Ba at 3.30 and 3.46 Å"}, "shortest_distances_of_other_pairs_Å": {"Au–Ge": 3.51}, "lowest_mixture_of_other_formulas": [{"formula": "BaGeS3", "space_group": "P2_1/c", "share_of_atoms": 0.312, "formation_energy_eV_per_atom": -1.35, "structure_is_from": "the Materials Project"}, {"formula": "AuSe", "space_group": "C2/m", "share_of_atoms": 0.25, "formation_energy_eV_per_atom": -0.088, "structure_is_from": "the Materials Project"}, {"formula": "Ba2GeSe2S2", "space_group": "P2_1/m", "share_of_atoms": 0.219, "formation_energy_eV_per_atom": -1.687, "structure_is_from": "OQMD"}, {"formula": "Au", "share_of_atoms": 0.125}, {"formula": "GeSe2", "space_group": "I-42d", "share_of_atoms": 0.094, "formation_energy_eV_per_atom": -0.301, "structure_is_from": "the Materials Project"}], "energy_above_that_mixture_meV_per_atom": 29}, "structure": {"cell": {"a": 10.296, "b": 7.807, "c": 6.536, "beta": 127.5}, "sites": [["Ba", "2a", 0, 0, 0], ["Au", "4c", 0.1781, 0.4825, 0.16], ["Ge", "2b", 0, 0.487, 0.5], ["Se", "4c", 0.1684, 0.6654, 0.4557], ["S", "4c", 0.1619, 0.3191, 0.8477]], "relaxed_in": "r²SCAN+rVV10", "before_relaxation": {"source": "a calculated one from the Open Quantum Materials Database", "space_group": "C2", "cell": {"a": 10.562, "b": 8.042, "c": 6.579, "beta": 127.69}, "sites": [["Ba", "2a", 0, 0, 0], ["Au", "4c", 0.1779, 0.4976, 0.1638], ["Ge", "2b", 0, 0.4949, 0.5], ["Se", "4c", 0.1694, 0.6726, 0.4638], ["S", "4c", 0.1625, 0.334, 0.8536]]}}, "notes_on_the_results": {"notes": ["Through its 4 Se and 4 S, Ba shares edges with 8 Au and 2 Ge, and corners with 8 Ba and 4 Ge. Through its 2 Se and 2 S, Au shares edges with 4 Ba, and corners with 4 Au (Au–S/Se–Au 136 to 147°) and 4 Ge. Through its 2 Se and 2 S, Ge shares edges with 2 Ba, and corners with 4 Ba and 8 Au.", "The formation energy is relative to bcc Ba, fcc Au, diamond Ge, trigonal Se and orthorhombic S₈.", "No moments survive from a start with parallel spins.", "The band gap is direct, at the zone-boundary point k = (1, 0, 0). The conduction bands are as low at Γ, to within 0.01 eV. Here k is in the reciprocal axes of the conventional cell.", "At its size, the gap in r²SCAN+rVV10 is typically 20 to 40% too narrow, by our tests, and can be under half the real one."]}, "run_times": {"relaxation_and_ground_state": ["The learned potential PET-MAD, first guess at the structure, which DFT may not use (8 atoms): 15 s on 4 vCPUs (AMD EPYC).", "Our DFT code, r²SCAN+rVV10 single point, 3 runs (8 atoms): from 15 s (60 k-points) to 31 s (192 k-points) on 4 vCPUs (AMD EPYC), summing to 70 s.", "Our DFT code, r²SCAN+rVV10 relaxation (8 atoms, 105 k-points, 6 steps): 13 s on 16 vCPUs (AMD EPYC).", "Our DFT code, r²SCAN+rVV10 single point with band energies (8 atoms, 108 k-points, bands at 185 k-points): 20 s on 16 vCPUs (AMD EPYC).", "Our DFT code, r²SCAN+rVV10 single point with band energies (8 atoms, 108 k-points, bands at 10 k-points): 26 s on 4 vCPUs (AMD EPYC).", "Our DFT code, r²SCAN+rVV10+SOC single point with band energies (8 atoms, 60 k-points, bands at 9 k-points): 16 s on 16 vCPUs (AMD EPYC).", "Together these used 20 vCPU-minutes."]}}